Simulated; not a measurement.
{"formula": "La2Rh4GeAs3", "space_group": "P-4m2", "property": "magnetic moments under pressure", "method": {"name": "r²SCAN, from cells of slightly less and more volume with the shape and atoms relaxed, at 0 K", "program": "dft", "known_error": "In our tests of r²SCAN on three strongly magnetic metals, the net moment's fall with pressure was within 12% of the measured one in two of them, but three times too small in YFe₂, and in 29 crystals whose d ln m/d ln V was 1 or more, another meta-GGA found no magnetic order in half, and typically differed by a factor of two in the rest."}, "caution": "Some of these results are doubtful; see the notes after them.", "values": {"log_moment_slope_with_log_volume": 5.21, "hydrostatic_bulk_modulus_GPa": 140}, "structure": {"cell": {"a": 4.313, "c": 9.981}, "sites": [["La", "2g", 0, 0.5, 0.2553], ["Rh", "1a", 0, 0, 0], ["Rh", "1b", 0.5, 0.5, 0], ["Rh", "2g", 0, 0.5, 0.6195], ["Ge", "1c", 0.5, 0.5, 0.5], ["As", "1d", 0, 0, 0.5], ["As", "2g", 0, 0.5, 0.8665]], "relaxed_in": "r²SCAN", "starting_structure": "a calculated one from the Alexandria database"}, "ground_state": {"method": "r²SCAN", "program": "dft", "energy_above_hull_meV_per_atom": 31, "magnetic_order": "ferromagnetic", "kind_of_order_is_decided_in_this_method": false}, "notes_on_the_results": {"notes": ["With 2% less and more volume (steps of 0.02 in ln V), and the shape and atoms relaxed, in the same magnetic order, the pressure changes by +2.91 and −2.67 GPa, which is a bulk modulus of 140 GPa. Each 1% of volume changes a by 0.39% and c by 0.21%.", "The integral of the spin density's size, which is 0.08 μB per atom, changes by −11.64% when squeezed and by +9.20% when stretched, so d ln m/d ln V is 5.21. The net moment changes by −0.081 and +0.067 μB per formula unit.", "Its elastic constants didn't settle whether the structure is mechanically stable, and these results are for it with its symmetry kept.", "The remaining notes are on the crystal's structure and ground state.", "The magnetic order is undecided, since the lowest states are too close to rank with confidence. DFT often gives a metal weak moments that the real one lacks, so this one's may not be real.", "The ground state leaves out spin–orbit coupling, which is strong on Rh, and can change or remove the moments, and with them the order and any gap."]}, "run_times": {"this_property": ["r²SCAN relaxation in a fixed cell, 7 runs (10 atoms, 486 k-points, spin-polarised): from 25 s (2 steps) to 57 s (4 steps) on 16 vCPUs, summing to 4.8 min."]}}